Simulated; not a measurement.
{"formula": "Cs2S5", "space_group": "P2_12_12_1", "property": "electronic permittivity and Born charges", "method": {"name": "HSE06 perturbation theory, with the ions held, on the structure from r²SCAN+rVV10", "program": "dft", "known_error": "In our tests of HSE06 on 19 crystals without moments, the electronic permittivity was typically 2% from the measured one, and at worst 35% too low."}, "notes": ["Those differ slightly, which adds to the error of any difference between the runs, and can by itself fail a check.", "The indices and the reflectance, at normal incidence, hold well below the gap and above the vibrations, and the polarisability is by Clausius and Mossotti's relation. A single permittivity is a mean over directions, and the single index and the reflectance follow from the mean electronic permittivity. The principal indices are listed lowest first, and the birefringence is their spread.", "Tensors have x along a and y in the plane of a and b, and a Born tensor is that of the atom at its site's listed position, with a row for each direction of the field. An element's sites are numbered in the structure's order.", "The structure's stability wasn't tested in HSE06.", "The remaining notes are on the crystal's structure and ground state.", "The gap in r²SCAN+rVV10 is typically 20 to 30% too narrow, by our tests."], "caution": "Some of these results are doubtful; see the notes after them.", "structure": {"cell": {"a": 6.741, "b": 7.165, "c": 18.106}, "sites": [["Cs", "4a", 0.075, 0.2375, 0.1611], ["Cs", "4a", 0.1058, 0.0762, 0.5184], ["S", "4a", 0.0473, 0.7315, 0.1556], ["S", "4a", 0.0664, 0.8968, 0.8094], ["S", "4a", 0.0705, 0.1236, 0.8817], ["S", "4a", 0.0893, 0.5738, 0.5243], ["S", "4a", 0.2564, 0.6892, 0.8493]], "relaxed_in": "r²SCAN+rVV10", "starting_structure": "a measured one from the Crystallography Open Database"}, "values": {"electronic_permittivity": 3.61, "refractive_index": 1.9, "principal_refractive_indices": [1.854, 1.871, 1.974], "birefringence": 0.121, "reflectance_below_the_gap": 0.096, "electronic_polarisability_Å3_per_formula_unit": 24.3, "electronic_permittivity_tensor": [[3.9, 0, 0], [0, 3.44, 0], [0, 0, 3.5]], "born_charges_e": [{"site": "Cs1", "mean": 1.38, "tensor": [[1.2, 0.12, -0.09], [0.13, 1.4, -0.2], [0.08, -0.03, 1.53]]}, {"site": "Cs2", "mean": 1.29, "tensor": [[1.37, 0.05, -0.04], [-0.03, 1.31, 0.17], [0, 0.05, 1.2]]}, {"site": "S1", "mean": -1.12, "tensor": [[-1.46, 0.23, 0.06], [-0.49, -0.86, 0.03], [-0.06, 0.02, -1.05]]}, {"site": "S2", "mean": -0.11, "tensor": [[-0.32, -0.22, 0.06], [-0.3, 0.35, 0.12], [0.05, 0.08, -0.37]]}, {"site": "S3", "mean": -0.08, "tensor": [[-0.12, 0.46, -0.48], [-0.14, -0.64, 0.22], [-0.57, 0.04, 0.53]]}, {"site": "S4", "mean": -1.21, "tensor": [[-1.28, 0.16, 0.4], [-0.28, -0.89, 0.37], [0.32, -0.2, -1.44]]}, {"site": "S5", "mean": -0.15, "tensor": [[0.61, 0.25, -0.09], [-0.17, -0.65, 0.16], [0.11, -0.31, -0.4]]}]}, "ground_state": {"method": "r²SCAN+rVV10", "program": "dft", "energy_above_hull_meV_per_atom": 0, "magnetic_order": "none"}, "notes_on_the_results": {"notes": ["The field's k-mesh was a little too coarse. So HSE06's response is corrected by two thirds of the change that r²SCAN shows from that mesh to a converged one, since HSE06's electronic permittivity changed by about that share in our tests. Uncorrected, the mean electronic permittivity is 3.60.", "The remaining notes are on the crystal's structure and ground state.", "Learned potentials relaxed some other structures of this formula and put them higher, and DFT didn't calculate them, so one may still be lower."]}, "run_times": {"this_property": ["HSE06 single point (28 atoms, 9 k-points): 39 s on 16 vCPUs (Intel Xeon).", "HSE06 DFPT permittivity and Born charges with their ground state (28 atoms, 9 k-points): 21 min on 32 vCPUs (Intel Xeon).", "r²SCAN DFPT permittivity and Born charges with their ground state (28 atoms, 9 k-points): 2.6 min on 16 vCPUs (Intel Xeon).", "r²SCAN DFPT permittivity and Born charges with their ground state (28 atoms, 18 k-points, further k-points of its own for the field's response): 3.5 min on 4 vCPUs (AMD EPYC 9R14).", "Together these used 12 vCPU-hours."]}}